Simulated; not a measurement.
{"series": "Permittivity and gap: perovskite SrTiO₃ with 1 M for Ti and 1 Ta for Ti in 8 formula units, in the lowest arrangement found, stress-free", "what_changes": "M", "about": "These values are gathered from the members' own records, and the series may have further members that aren't given here. A pair of members is compared in the methods that have both. The methods disagree on it if two put it in opposite orders, each by more than any stated margin, and it's otherwise too close to tell if one is within that margin. Signs are counted likewise. A percentage is null where the mean size is within the margin. Agreement between methods doesn't show that they're right.", "quantities": [{"quantity": "1000 over the mean static permittivity", "methods_and_checks": ["DFT in VASP at 0 K, in small ordered cells, from structures that the learned potential PET-MAD proposed. Each functional has its own relaxations. A ferroelectric cell's permittivity is that of one frozen domain. So a dopant or strain that makes it more polar can lower it here, and yet raise it at room temperature, by bringing the Curie point nearer. No such permittivity has a check against measurements. Of the checks against measurements that bear on such cells, r²SCAN+rVV10 passed 2 and missed 3, as the members' records say. It missed the check of changes with doping and alloying. A doped cell is one arrangement in one shape of cell, either of which can decide the sign of a change. Undoped SrTiO₃ is slightly ferroelectric here in r²SCAN+rVV10 and PBEsol, but not in the LDA, so a change that undoes this can raise its permittivity. The real crystal isn't polar even when cold, because of its ions' quantum motion, which is left out here."], "members": [{"member": "Al", "note": "As the cell repeats, its added Ta and Al atoms form endless rows of sites under 4 Å apart. By formal charges, its ions' shifts give a polarisation in µC/cm² of 4.8 in r²SCAN+rVV10, 5.9 in PBEsol and 3.5 in the LDA. Its own record lists a doubt.", "r²SCAN+rVV10": 5.6, "LDA": 6.4}, {"member": "Ga", "note": "By formal charges, its ions' shifts give a polarisation in µC/cm² of 5.9 in r²SCAN+rVV10, 9 in PBEsol and 0 in the LDA. Its own record lists a doubt.", "r²SCAN+rVV10": 3.9, "PBEsol": 6.4, "LDA": 1.8}, {"member": "In", "note": "As the cell repeats, its added Ta and In atoms form endless rows of sites under 4 Å apart. Its own record lists a doubt.", "r²SCAN+rVV10": 5.8, "PBEsol": 6.4}, {"member": "Sc", "note": "As the cell repeats, its added Ta and Sc atoms form endless rows of sites under 4 Å apart. Its own record lists a doubt.", "r²SCAN+rVV10": 6.0, "PBEsol": 6.2}, {"member": "Y", "note": "As the cell repeats, its added Ta and Y atoms form endless rows of sites under 4 Å apart. By formal charges, its ions' shifts give a polarisation in µC/cm² of 21.3 in r²SCAN+rVV10, 23.9 in PBEsol and 20.7 in the LDA. Its own record lists a doubt.", "r²SCAN+rVV10": 14.7, "PBEsol": 17.0, "LDA": 14.6}]}, {"quantity": "the permittivity between fields of ±1 MV/cm along the most polarisable axis", "methods_and_checks": ["DFT in VASP at 0 K, in small ordered cells, from structures that the learned potential PET-MAD proposed. Each functional has its own relaxations. Of the checks against measurements that bear on such cells, r²SCAN+rVV10 passed none and missed 1, as the members' records say. A doped cell is one arrangement in one shape of cell, either of which can decide the sign of a change."], "members": [{"member": "Al", "note": "As the cell repeats, its added Ta and Al atoms form endless rows of sites under 4 Å apart. Its own record lists a doubt.", "r²SCAN+rVV10": 147.0, "LDA": 126.0}, {"member": "Ga", "note": "The field switches it in r²SCAN+rVV10 and PBEsol. Its own record lists a doubt.", "r²SCAN+rVV10": 166.0, "PBEsol": 182.0}, {"member": "In", "note": "As the cell repeats, its added Ta and In atoms form endless rows of sites under 4 Å apart. The field switches it in r²SCAN+rVV10 and PBEsol. Its own record lists a doubt.", "r²SCAN+rVV10": 163.0, "PBEsol": 182.0}, {"member": "Sc", "note": "As the cell repeats, its added Ta and Sc atoms form endless rows of sites under 4 Å apart. The field switches it in r²SCAN+rVV10 and PBEsol. Its own record lists a doubt.", "r²SCAN+rVV10": 161.0, "PBEsol": 179.0}, {"member": "Y", "note": "As the cell repeats, its added Ta and Y atoms form endless rows of sites under 4 Å apart. The field switches it in every functional. Its own record lists a doubt.", "r²SCAN+rVV10": 218.0, "PBEsol": 235.0, "LDA": 222.0}]}, {"quantity": "the gap, in eV", "methods_and_checks": ["DFT in VASP at 0 K, in small ordered cells, from structures that the learned potential PET-MAD proposed. Each functional has its own relaxations, but for the hybrids and any G₀W₀, which are on the r²SCAN+rVV10 structures. Of the checks against measurements that bear on such cells, HSE06 passed 1 and missed none, as the members' records say. A doped cell is one arrangement in one shape of cell, either of which can decide the sign of a change."], "members": [{"member": "Al", "note": "As the cell repeats, its added Ta and Al atoms form endless rows of sites under 4 Å apart. Its own record lists a doubt.", "r²SCAN+rVV10": 2.3, "PBEsol": 1.96, "LDA": 1.91, "HSE06": 3.42, "dielectric-dependent hybrid": 3.48}, {"member": "Ga", "note": "Its own record lists a doubt.", "r²SCAN+rVV10": 2.38, "PBEsol": 2.07, "LDA": 1.97, "HSE06": 3.49, "dielectric-dependent hybrid": 3.54}, {"member": "In", "note": "As the cell repeats, its added Ta and In atoms form endless rows of sites under 4 Å apart. Its own record lists a doubt.", "r²SCAN+rVV10": 2.37, "PBEsol": 2.03, "LDA": 1.92, "dielectric-dependent hybrid": 3.6}, {"member": "Sc", "note": "As the cell repeats, its added Ta and Sc atoms form endless rows of sites under 4 Å apart. Its own record lists a doubt.", "r²SCAN+rVV10": 2.33, "PBEsol": 1.98, "LDA": 1.89, "HSE06": 3.44, "dielectric-dependent hybrid": 3.51}, {"member": "Y", "note": "As the cell repeats, its added Ta and Y atoms form endless rows of sites under 4 Å apart. Its own record lists a doubt.", "r²SCAN+rVV10": 2.51, "PBEsol": 2.19, "LDA": 2.1, "HSE06": 3.64, "dielectric-dependent hybrid": 3.8}]}]}